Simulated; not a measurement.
{"formula": "NiTe4O12", "space_group": "P1", "property": "surface energy and band edges", "of": {"face": "(-1 1 1)", "terminations": ["O, with O at 0.12 Å and Te2O at 0.23 Å beneath it as cut", "O, with O at 0.08 Å and O at 0.21 Å beneath it as cut"]}, "method": {"name": "r²SCAN+U (U = 2.4 eV on Ni) on a slab, with HSE06 for the band edges that are marked so", "program": "dft"}, "notes": ["The cut breaks 9.8 Te–O (1.95 to 2.34 Å) and 1.6 Ni–O (2.05 Å) bonds per nm², for the two new faces together.", "The slab's two sides differ, so its energy and stress are their means, and any pair of numbers is in the order of the terminations.", "With a U, the d or f electrons at a face may have several states, and no other was sought.", "The slab is bare and stoichiometric. A learned potential (PET-OMat) chose its cut and starting positions, from which r²SCAN+U relaxed it, with its middle held.", "The values leave out spin–orbit coupling.", "The remaining notes are on the crystal's structure and ground state.", "In our tests on oxides of divalent Mn or Ni, the gap in r²SCAN with a U was mostly too narrow, by up to 1.8 eV.", "r²SCAN+U can choose the wrong magnetic order, or give one to a crystal that really has none."], "caution": "Some of these results are doubtful; see the notes after them.", "structure": {"cell": {"a": 5.043, "b": 5.523, "c": 7.533, "alpha": 84.01, "beta": 89.8, "gamma": 89.4}, "sites": [["Ni", "1a", -0.0008, 0.0019, 0.0007], ["Te", "1a", 0.0099, 0.3954, 0.6948], ["Te", "1a", 0.0235, 0.4051, 0.2242], ["Te", "1a", 0.4992, 0.8822, 0.6976], ["Te", "1a", 0.5105, 0.8741, 0.2154], ["O", "1a", 0.1258, 0.3436, 0.9294], ["O", "1a", 0.1802, 0.0167, 0.2432], ["O", "1a", 0.2054, 0.6895, 0.6274], ["O", "1a", 0.3004, 0.1798, 0.6201], ["O", "1a", 0.3651, 0.5568, 0.2704], ["O", "1a", 0.3626, 0.8589, 0.942], ["O", "1a", 0.6372, 0.8965, 0.4552], ["O", "1a", 0.686, 0.1556, 0.1241], ["O", "1a", 0.7066, 0.5879, 0.767], ["O", "1a", 0.806, 0.0743, 0.7616], ["O", "1a", 0.8228, 0.7072, 0.1313], ["O", "1a", 0.8693, 0.41, 0.4631]], "relaxed_in": "r²SCAN+U (U = 2.4 eV on Ni)", "starting_structure": "a calculated one from the Alexandria database", "slab": {"atoms": 102, "thickness_A": 20.5, "surface_cell": {"a": 7.52, "b": 8.86, "gamma": 113.3}}}, "values": {"mean_surface_energy_J_per_m2": null, "ionisation_energy_eV": null, "electron_affinity_eV": null}, "ground_state": {"method": "r²SCAN+U", "program": "dft", "energy_above_hull_meV_per_atom": 108, "magnetic_order": "ferromagnetic", "kind_of_order_is_decided_in_this_method": false}, "notes_on_the_results": {"notes": ["The slab, or the cell that it's set against, may not have kept the crystal's state of spins and orbitals, since the slab has under a quarter of that cell's gap. So its figures are unreliable, and none is given as a value.", "The remaining notes are on the crystal's structure and ground state.", "The magnetic order is undecided, since the lowest states are too close to rank with confidence."], "on_the_method": {"known_error": "None applies, since it gives no value."}}, "run_times": {"this_property": ["The learned potential PET-OMat, first guess at the structure, which DFT may not use (17 atoms): 10 s on 4 vCPUs (Intel Xeon).", "The learned potential PET-OMat, screening and relaxations of candidate slabs, 7 runs: from 71 s (at most 96 atoms, 1 face) to 5.3 min (at most 96 atoms, 13 faces) on 16 vCPUs, summing to 17 min.", "r²SCAN+U single point, 39 runs (spin-polarised): from 15 s (17 atoms, 144 k-points) to 57 min (102 atoms, 56 k-points, cell with vacuum) on 16 vCPUs, summing to 7.2 h.", "r²SCAN+U relaxation in a fixed cell, 6 runs (spin-polarised, cell with vacuum): from 2.6 min (51 atoms, 15 k-points, 7 steps) to 22 min (102 atoms, 25 k-points, 5 steps) on 16 vCPUs, summing to 66 min.", "r²SCAN+U single point with band energies, 3 runs (spin-polarised): from 44 s (17 atoms, 96 k-points, bands at 1 k-point) to 20 min (85 atoms, 77 k-points, bands at 29 k-points, cell with vacuum) on 16 vCPUs, summing to 30 min.", "r²SCAN+U single point with band energies (17 atoms, 32 k-points, bands at 1 k-point, spin-polarised): 49 s on 4 vCPUs (Intel Xeon).", "HSE06 single point (17 atoms, 32 k-points, spin-polarised): 51 s on 16 vCPUs (AMD EPYC).", "HSE06 single point, 2 runs (spin-polarised, cell with vacuum): 6.3 min (68 atoms, 9 k-points) and 17 min (51 atoms, 12 k-points) on 16 vCPUs.", "Together these used 153 vCPU-hours.", "These runs were for 10 cuts of its faces together."]}}